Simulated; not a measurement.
{"formula": "Cs2LiHSe", "space_group": "Amm2", "property": "relaxed structure and formation energy", "method": {"name": "r²SCAN+rVV10", "program": "dft"}, "notes": ["A learned potential took the relaxation's first steps, and DFT finished it. No distortion of lower symmetry was looked for, except any that an order of spins or orbitals brings, so the crystal may be unstable against one.", "The hull is built from a list of measured and predicted phases of these elements, in the same method. Most of those were relaxed by a learned potential and then loosely by DFT, which in a few left the potential's cell as it was.", "The formation energy leaves out zero-point energy, which matters with so much hydrogen.", "A label such as Cs1 counts that element's sites, in the structure's order.", "The formation energy is relative to bcc Cs, bcc Li, H₂ molecules and trigonal Se.", "Our list of phases has no other structure of this formula, so none was compared.", "The gap in r²SCAN+rVV10 is typically 20 to 30% too narrow, by our tests."], "values": {"formation_energy_eV_per_atom": -0.919, "energy_above_hull_meV_per_atom": 65, "cohesive_energy_eV_per_atom": 2.56, "band_gap_eV": 2.63, "gap_is_direct": false, "least_direct_gap_eV": 2.7, "density_g_per_cm3": 3.69, "volume_Å3_per_atom": 31.72, "magnetic_order": "none", "dimensions_of_bonding": 3, "is_polar": true, "nearest_neighbours_Å": {"Li–H": 1.82, "Li–Se": 2.5, "Cs–H": 2.94}, "neighbours": {"Cs1": "1 H at 2.94 Å, 2 Li at 3.56 Å and 4 Se at 3.60 Å", "Cs2": "4 H at 3.29 Å, 4 Li at 3.69 Å, 3 Se (2 at 3.73 and 1 at 4.53 Å) and 6 Cs (2 at 4.43 and 4 at 4.50 Å)", "Li": "1 H at 1.82 Å and 2 Se at 2.50 Å (Se–Li–Se 125°) [LiHSe₂ trigonal plane]", "H": "1 Li at 1.82 Å and 5 Cs (1 at 2.94 and 4 at 3.29 Å)", "Se": "2 Li at 2.50 Å (125° apart) and 7 Cs (4 at 3.60, 2 at 3.73 and 1 at 4.53 Å)"}, "lowest_mixture_of_other_formulas": [{"formula": "Cs2Se", "space_group": "Pnma", "share_of_atoms": 0.6, "formation_energy_eV_per_atom": -1.319, "structure_is_from": "the Materials Project"}, {"formula": "LiH", "space_group": "Fm-3m", "share_of_atoms": 0.4, "formation_energy_eV_per_atom": -0.48, "structure_is_from": "the Materials Project"}], "energy_above_that_mixture_meV_per_atom": 65}, "structure": {"cell": {"a": 4.43, "b": 4.864, "c": 14.722}, "sites": [["Cs", "2a", 0, 0, 0], ["Cs", "2b", 0.5, 0, 0.291], ["Li", "2a", 0, 0, 0.6769], ["H", "2a", 0, 0, 0.8002], ["Se", "2b", 0.5, 0, 0.5989]], "relaxed_in": "r²SCAN+rVV10", "before_relaxation": {"source": "a calculated one from the Alexandria database", "space_group": "Amm2", "cell": {"a": 4.504, "b": 4.93, "c": 15.136}, "sites": [["Cs", "2a", 0, 0, 0], ["Cs", "2b", 0.5, 0, 0.2831], ["Li", "2a", 0, 0, 0.6763], ["H", "2a", 0, 0, 0.7987], ["Se", "2b", 0.5, 0, 0.5992]]}}, "notes_on_the_results": {"notes": ["Through its 1 H and 2 Se, Li shares corners with 2 Li (Li–Se–Li 125°). That count leaves out Cs.", "No moments survive from a start with parallel spins.", "The band gap is indirect, from a point near k = (0, 0.28, 0) to a point near k = (0, 0.51, 0). At their nearest, the two edges' k-points lie 0.30 Å⁻¹ apart. The least direct gap lies at a point near k = (0, 0.49, 0). Here k is in the reciprocal axes of the conventional cell."], "on_the_method": {"known_error": "On compounds with a large volume per atom in our tests, it missed measured formation enthalpies by 0.06 eV per atom and volumes by 1.7% on average. Its competing phases and elements may have used any of our builds. Put on one zero, their energies agreed within 0.13 meV per atom in nine of ten, but about one magnetic run in fifty ended in another state."}}, "run_times": {"relaxation_and_ground_state": ["The learned potential PET-MAD, first guess at the structure, which DFT may not use (5 atoms): 13 s on 4 vCPUs (Intel Xeon).", "r²SCAN+rVV10 single point, 2 runs (5 atoms): 18 s (240 k-points) and 19 s (75 k-points, spin-polarised) on 4 vCPUs (Intel Xeon).", "r²SCAN+rVV10 relaxation (5 atoms, 75 k-points, 6 steps): 23 s on 4 vCPUs (Intel Xeon).", "r²SCAN+rVV10 single point with band energies, 2 runs (5 atoms, 75 k-points): 9 s (bands at 15 k-points) and 16 s (bands at 84 k-points) on 4 vCPUs (Intel Xeon).", "Together these used 6.5 vCPU-minutes."]}}